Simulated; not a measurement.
{"material": "AlN with Sc on 50% of the cation sites, as a (0001) film at -2% biaxial strain", "series": ["AlN with n Sc on cation sites, in a cell of 48 formula units, as a film at -2% strain: the number n changes", "AlN with 24 Sc on cation sites, in a cell of 48 formula units, as a film: the strain changes"], "method": "Plane-wave PAW DFT in our DFT code, with static nuclei, in a neutral periodic cell of 48 formula units, Al24Sc24N48. Structures were searched with the learned potential PET-MAD, which also proposed the steps, and relaxed on r²SCAN+rVV10's forces at the k-point (¼, ¼, ¼). Values in r²SCAN, PBEsol and LDA are each relaxed again in that functional, on its own lattice, and HSE06's are single points on the r²SCAN+rVV10 structures. Energies, gaps and charges are taken on four k-points that include Γ, after a search for lower electronic states, which also tries spin in the main method, and in the others if the gap is narrow. A gap is between the last filled and the first empty level there, a defect's included. The smooth cutoff is centred at 570 eV, or 510 eV in HSE06. The film is a bulk cell with no surfaces, whose plane is held at this strain from the same composition's stress-free wurtzite phase (positive is tensile). Its height is free. The cations are in one fixed quasi-random arrangement. Coordinations are Hoppe's effective ones, with their weighted bond lengths. The dopants' and vacancies' sites aren't searched again in the reversed state, so it can differ in energy. Uniform reversal is a climbing elastic band on which the columns of atoms along c are held in step. The atoms are otherwise free. A barrier is its top over the starting state. That top wasn't tested for a second unstable direction, so a lower way may lie beside it. The polarisation is half the charge that a reversal moves along c, by Berry phases. Those phases, and the images' and the reversed state's energies, are at (¼, ¼, ¼). The steepest slope is the field along c at which the band's own path would run downhill throughout. Nothing is relaxed in a field, so it only estimates the intrinsic coercive field. Real films switch by nuclei and moving walls, at lower fields. The free path holds no atoms, and its barrier depends on the cell's size. It was searched with PET-MAD, on which its way between the saddles rests. The other methods have only the saddle that is highest in the main one.", "known_errors": ["The checks against measurements give mean differences, for r²SCAN+rVV10 unless another method is named. Our marks were set beforehand. A value's is in brackets, and changes between compositions or stresses have to be within 50% of their size, with 80% going the right way.", "The polarisation, against the remanent one of AlScN, AlBN, AlYN, AlGdN, GaScN and ZnMgO films: 7% off on 15 values (mark 10%); the changes are 37% off; 6 of 6 go the right way. This met our marks.", "The steepest slope of a uniform reversal's energy against its polarisation, in stress-free cells, against alloy films' coercive fields: 4.0 times as large on 9 values (mark 50%). This missed our marks. In clamped AlScN it's 6 times. Films switch by nuclei and moving walls.", "That slope's relative changes, against those of coercive fields: the changes are 39% off; 12 of 14 go the right way. This met our marks.", "Barriers have no measured values. Other dopants weren't checked, nor the effects of vacancies.", "VASP's r²SCAN+rVV10 differs by 1% on 6 barriers (of 228 meV per formula unit on average).", "In undoped crystals, on 24 barriers (of 409 meV per formula unit on average), the differences from the RPA are 3% for r²SCAN+rVV10, 4% for r²SCAN, 8% for PBEsol, 4% for LDA and 2% for HSE06.", "The free path is searched twice, the second time harder, and the lower sound one is kept. ", "Our DFT code warns that the Berry phases' mesh is coarse, but 2×2×4 k-points changed 7 polarisations by 0.2% at most.", "Another quasi-random arrangement of the dopants changed 12 uniform barriers by 4% on average, and 19 meV per formula unit at most."], "doubts": ["Some of these results are doubtful; see the notes after them."], "starting_state": {"r²SCAN+rVV10": {"a_A": 3.317, "c_A": 5.018, "c_over_a": 1.513, "mean_u": 0.4004, "least_and_most_buckling_of_a_column_A": [0.35, 0.63], "volume_per_cation_site_A3": 23.91, "by_element": {"Al": {"coordination": 4.0, "bond_A": 1.905, "bader_charge_e": 2.49}, "Sc": {"coordination": 4.0, "bond_A": 2.076, "bader_charge_e": 1.88}, "N": {"coordination": 3.8, "bond_A": 1.971, "bader_charge_e": -2.18}}, "mean_stress_in_the_plane_GPa": -3.3}, "gap_eV": {"r²SCAN+rVV10": 3.53, "HSE06": 4.4}}, "uniform_reversal": {"by the layered hexagonal structure": {"motion": "Each buckled layer flattens, and buckles the other way.", "barrier_meV_per_formula_unit": {"r²SCAN+rVV10": 181.4, "r²SCAN": 213.3, "HSE06": 181.8}, "polarisation_uC_per_cm2": {"r²SCAN+rVV10": 101.8, "r²SCAN": 105.4}, "steepest_slope_as_a_field_there_and_back_MV_per_cm": {"r²SCAN+rVV10": [18.2, 17.7], "r²SCAN": [20.1, 19.6]}, "reversed_state's_energy_meV_per_formula_unit": {"r²SCAN+rVV10": 2.5, "r²SCAN": 2.5}, "r²SCAN+rVV10": {"anions'_mean_travel_against_the_cations_A": 0.999, "effective_charge_of_an_anion_over_that_travel_e": -3.04, "images": {"charge_switched_uC_per_cm2": [0.0, 6.7, 16.1, 29.4, 48.2, 72.9, 101.4, 130.0, 154.8, 173.8, 187.2, 196.7, 203.5], "energy_meV_per_formula_unit": [0.0, 7.0, 28.4, 64.0, 111.8, 159.5, 180.7, 159.4, 112.0, 65.0, 30.0, 9.2, 2.5], "largest_force_left_eV_per_A": 0.05}}, "top": {"r²SCAN+rVV10": {"a_A": 3.317, "c_A": 4.537, "c_over_a": 1.368, "mean_u": 0.4997, "least_and_most_buckling_of_a_column_A": [-0.01, 0.01], "volume_per_cation_site_A3": 21.61, "by_element": {"Al": {"coordination": 3.5, "bond_A": 1.861, "bader_charge_e": 2.51}, "Sc": {"coordination": 4.3, "bond_A": 2.052, "bader_charge_e": 1.85}, "N": {"coordination": 3.7, "bond_A": 1.941, "bader_charge_e": -2.18}}, "mean_stress_in_the_plane_GPa": -26.6}, "gap_eV": {"r²SCAN+rVV10": 1.27, "HSE06": 2.0}}}}, "lowest_free_path_found": {"search": "PET-MAD relaxed 10 paths, towards 1 reversed state. The one that was kept, by its r²SCAN+rVV10 top, began as the route by the layered hexagonal structure, taken by single columns. It has 15 high summits in PET-MAD, of which r²SCAN+rVV10 refined 1.", "barrier_meV_per_formula_unit": {"r²SCAN+rVV10": 58.8, "r²SCAN": 58.6, "HSE06": 55.0}, "r²SCAN+rVV10": {"barrier_eV_per_cell": 2.82, "barrier_over_the_lowest_uniform_one": 0.32, "columns_at_the_top": {"under a fifth of the way": 9, "on their way": 1, "over four fifths of the way": 14}}, "top": {"r²SCAN+rVV10": {"a_A": 3.317, "c_A": 5.029, "c_over_a": 1.516, "mean_u": 0.519, "least_and_most_buckling_of_a_column_A": [-0.64, 0.62], "volume_per_cation_site_A3": 23.96, "by_element": {"Al": {"coordination": 3.9, "bond_A": 1.893, "bader_charge_e": 2.49}, "Sc": {"coordination": 4.0, "bond_A": 2.075, "bader_charge_e": 1.88}, "N": {"coordination": 3.7, "bond_A": 1.962, "bader_charge_e": -2.19}}, "mean_stress_in_the_plane_GPa": -5.8}, "gap_eV": {"r²SCAN+rVV10": 2.88, "HSE06": 3.72}}}, "changes": {"from": "AlN with Sc on 50% of the cation sites, as a (0001) film at 0% biaxial strain", "the barrier to uniform reversal by the layered hexagonal structure, in meV per formula unit": {"r²SCAN+rVV10": 104.6, "r²SCAN": 112.7, "HSE06": 104.8, "methods_agree_on_the_sign": "yes among these, but the wurtzite phase isn't kept in PBEsol and LDA", "note": "The other case's record lists a doubt on this."}, "the barrier on the lowest free path found, in meV per formula unit": {"r²SCAN+rVV10": 21.0, "r²SCAN": 16.2, "HSE06": 18.6, "methods_agree_on_the_sign": "yes among these, but the wurtzite phase isn't kept in PBEsol and LDA", "note": "The other case's record lists a doubt on this."}, "the polarisation that reverses by the layered hexagonal structure, in μC/cm²": {"r²SCAN+rVV10": 21.6, "r²SCAN": 19.0, "methods_agree_on_the_sign": "yes among these, but the wurtzite phase isn't kept in PBEsol and LDA", "note": "The other case's record lists a doubt on this."}}, "r²SCAN+rVV10_structure_at_the_top_by_the_layered_hexagonal_structure": {"cell_A": [[9.951, 0.0, 0.0], [0.0, 11.49, 0.0], [0.0, 0.0, 9.074]], "fractional_positions": {"Al": "0.0041 0.0106 0.9688; 0.1572 0.2438 0.9684; 0.9991 0.0053 0.4797; 0.1586 0.2476 0.4812; 0.9911 0.1750 0.7177; 0.1495 0.4126 0.7212; 0.9964 0.6661 0.2309; 0.9874 0.4952 0.4752; 0.9924 0.6568 0.7173; 0.3402 0.1743 0.2273; 0.4955 0.4153 0.2292; 0.5084 0.2526 0.4794; 0.5125 0.9193 0.2281; 0.5144 0.9187 0.7229; 0.8342 0.2491 0.9727; 0.6817 0.0000 0.4782; 0.8307 0.2499 0.4786; 0.6738 0.1651 0.7234; 0.8296 0.4135 0.7188; 0.6667 0.4965 0.9699; 0.8407 0.9096 0.2298; 0.6698 0.4987 0.4809; 0.8335 0.7464 0.4768; 0.6725 0.6639 0.7231", "Sc": "0.9972 0.1627 0.2299; 0.1555 0.4068 0.2280; 0.9877 0.4926 0.9712; 0.1547 0.7590 0.9747; 0.1727 0.9283 0.2275; 0.1514 0.7532 0.4751; 0.1711 0.9269 0.7225; 0.3464 0.0092 0.9758; 0.5075 0.2548 0.9758; 0.3502 0.0120 0.4747; 0.3328 0.1783 0.7236; 0.5055 0.4199 0.7217; 0.3231 0.4910 0.9737; 0.5019 0.7466 0.9715; 0.3278 0.6648 0.2266; 0.3252 0.4871 0.4761; 0.5056 0.7517 0.4792; 0.3258 0.6658 0.7238; 0.6842 0.9988 0.9745; 0.6637 0.1604 0.2325; 0.8210 0.4173 0.2300; 0.8355 0.7477 0.9737; 0.6677 0.6655 0.2281; 0.8436 0.9135 0.7189", "N": "0.9913 0.9932 0.2317; 0.1760 0.2343 0.2317; 0.9932 0.1676 0.4772; 0.1417 0.4076 0.4726; 0.0028 0.0188 0.7170; 0.1476 0.2548 0.7177; 0.9944 0.1696 0.9707; 0.1533 0.3990 0.9760; 0.9910 0.5098 0.2264; 0.1513 0.7526 0.2280; 0.9847 0.6548 0.4790; 0.1659 0.9325 0.4749; 0.9912 0.4950 0.7211; 0.1456 0.7502 0.7215; 0.9995 0.6602 0.9692; 0.1649 0.9363 0.9751; 0.3625 0.0143 0.2274; 0.4943 0.2577 0.2285; 0.3357 0.1897 0.4810; 0.5126 0.4130 0.4804; 0.3554 0.0015 0.7234; 0.5187 0.2473 0.7257; 0.3239 0.1818 0.9697; 0.5067 0.4260 0.9702; 0.3340 0.4888 0.2277; 0.4958 0.7617 0.2269; 0.3267 0.6641 0.4773; 0.5232 0.9236 0.4810; 0.3128 0.4882 0.7224; 0.5133 0.7522 0.7234; 0.3237 0.6658 0.9721; 0.5125 0.9162 0.9694; 0.6793 0.9838 0.2299; 0.8294 0.2491 0.2326; 0.6689 0.1638 0.4774; 0.8276 0.4123 0.4785; 0.6713 0.0051 0.7224; 0.8300 0.2521 0.7175; 0.6805 0.1689 0.9761; 0.8142 0.4051 0.9702; 0.6472 0.4959 0.2313; 0.8441 0.7523 0.2295; 0.6780 0.6596 0.4741; 0.8422 0.9121 0.4781; 0.6800 0.5059 0.7190; 0.8334 0.7372 0.7209; 0.6692 0.6522 0.9759; 0.8598 0.9185 0.9718"}}, "notes_on_the_results": {"doubts": ["In PBEsol the stress-free wurtzite phase wasn't kept, so it has no film.", "In LDA the stress-free wurtzite phase wasn't kept, so it has no film."]}, "run_times": ["one route's r²SCAN+rVV10 relaxations and elastic bands in our DFT code, with starts and steps from PET-MAD (96 atoms): 613 s on 8 vCPUs (AMD EPYC).", "a search for paths with PET-MAD, and its r²SCAN+rVV10 saddles in our DFT code, 2 runs (96 atoms): 2,138 to 4,835 s each on 16 vCPUs (AMD EPYC).", "r²SCAN+rVV10 single points in our DFT code, with a search for lower electronic states and Bader charges (96 atoms): 337 s on 16 vCPUs (AMD EPYC).", "the phases, bands and saddle relaxed again in r²SCAN, in our DFT code, with steps from PET-MAD (96 atoms): 665 s on 8 vCPUs (AMD EPYC).", "r²SCAN single points in our DFT code, with a search for lower electronic states (96 atoms): 156 s on 16 vCPUs (AMD EPYC).", "the phases, bands and saddle relaxed again in PBEsol, in our DFT code, with steps from PET-MAD (96 atoms): 111 s on 8 vCPUs (AMD EPYC).", "the phases, bands and saddle relaxed again in LDA, in our DFT code, with steps from PET-MAD (96 atoms): 113 s on 8 vCPUs (AMD EPYC).", "HSE06 single points in our DFT code, with a search for lower electronic states (96 atoms): 62 s on one H200.", "r²SCAN+rVV10 single points in our DFT code, with a search for lower electronic states and Berry phases (96 atoms): 275 s on 16 vCPUs (AMD EPYC).", "r²SCAN single points in our DFT code, with a search for lower electronic states and Berry phases (96 atoms): 329 s on 16 vCPUs (AMD EPYC)."]}